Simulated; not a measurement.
{"formula": "HfTeS4", "space_group": "P2/m", "property": "spin–orbit splittings at the band edges", "method": {"name": "r²SCAN with spin–orbit coupling", "program": "dft", "known_error": "In our tests on 11 semiconductors with no atom heavier than tellurium, r²SCAN's split-off energies were typically 5% under the measured ones (in Carrier and Wei, arXiv:cond-mat/0403409), while its gaps are usually too narrow, and its spin splittings have had only one test against measurement (Sakano et al., arXiv:1205.3005)."}, "notes": ["The bands, and so the gap, were made self-consistent with spin–orbit coupling, with no atom moved.", "The crystal has an inversion, which with time reversal keeps every level twofold, so no band's spins are split.", "Coordinates of k are in the reciprocal axes of the conventional cell.", "The remaining notes are on the crystal's structure and ground state.", "The gap in r²SCAN+rVV10 is typically 20 to 30% too narrow, by our tests."], "structure": {"cell": {"a": 6.539, "b": 3.701, "c": 5.867, "beta": 90.68}, "sites": [["Hf", "1a", 0, 0, 0], ["Te", "1e", 0.5, 0.5, 0], ["S", "2m", 0.3213, 0, 0.2512], ["S", "2n", 0.1575, 0.5, 0.7565]], "relaxed_in": "r²SCAN+rVV10", "starting_structure": "a calculated one from the Alexandria database"}, "values": {"r²SCAN_gap_without_the_coupling_eV": 1.27, "r²SCAN_gap_with_the_coupling_eV": 1.17, "valence_top_at": "zone-boundary point k = (0, 0.5, 0.5)", "conduction_bottom_at": "zone-boundary point k = (0.5, 0, 0)", "valence_spin_splitting_meV": 0, "valence_spin_splitting_coefficient_α_eV_Å": 0, "conduction_spin_splitting_meV": 0, "conduction_spin_splitting_coefficient_α_eV_Å": 0}, "ground_state": {"method": "r²SCAN+rVV10", "program": "dft", "energy_above_hull_meV_per_atom": 72, "magnetic_order": "none"}, "notes_on_the_results": {"notes": ["Without the coupling, the conduction edge at the zone-boundary point k = (0.5, 0, 0) has three levels within 669 meV. With it, the second pair of levels there lies 483 meV higher than the first, and the third 825 meV higher. The closest fit to one threefold level has a split-off energy of 401 meV. That doesn't count as a value, since levels so far apart may be unrelated, and fit by chance.", "Without the coupling, the valence edge isn't a threefold level that lies clear of the other bands, so it gets no split-off energy."]}, "run_times": {"this_property": ["r²SCAN single point, 2 runs (6 atoms): 8 s (72 k-points) and 11 s (280 k-points) on 4 vCPUs (AMD EPYC).", "r²SCAN single point with band energies, 2 runs (6 atoms, 72 k-points): 7 s (bands at 35 k-points) and 14 s (bands at 138 k-points) on 4 vCPUs (AMD EPYC).", "r²SCAN+SOC single point with band energies (6 atoms, 72 k-points, with a search for the band edges over many further k-points): 8 s on 16 vCPUs (AMD EPYC).", "Together these used 4.8 vCPU-minutes."]}}